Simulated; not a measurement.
{"material": "amorphous SiO₂/largely crystalline HfO₂ with an oxide layer of 75% Ho and 25% Ge", "family": "dipole layers between amorphous silica and largely crystalline hafnia", "design": {"dopant": "Ho", "codopant": "Ge", "share": 25}, "added_cations_1e14_per_cm2": {"Ge": 1.81, "Ho": 5.44}, "method": "Learned potentials made this structure. NEP89 quenched the two films, and PET-MAD relaxed them, and then, with every mass set to 25 u, melted the middle of the stack at 5000 K, held it at 3200 K for 4.5 ps, cooled it to 1400 K in 9 ps and then to 100 K, and relaxed it. r²SCAN in our DFT code at 500 eV (PAW, Γ point, dipole correction) then relaxed it for up to 12 steps, towards 0.12 eV/Å. Atoms tagged 0 stayed where the potentials put them, and those tagged 2 moved as one body. The undoped stacks' and crystalline oxides' values were calculated beforehand in our DFT code, with the same PAW files. A threshold shift is the vacuum step of a blank, which is the same stack with a layer of HfO₂, less this stack's. The learned potential is poor for open 4f shells, so it melted Y in place of Ho, and only the DFT relaxation tells the two apart. There Ho is trivalent, with its 4f electrons held in the core, so their levels are left out of the gap.", "check_against_measurements": "This method missed its check: for six elements, differences between mean shifts were 0.32 V off, where 0.25 was allowed and predicting no change gives 0.44. That supports a large change's direction, and not its size. The other quantities are unchecked. No measured shift was compared for Ge. No measured shift was compared for Ho.", "limits": "There is no silicon channel, gate metal or fixed charge, and the layer was put at the interface by hand. The potentials have no explicit long-range electrostatics. PET-MAD's energies favour large dipoles more than r²SCAN's do, so it probably exaggerates differences between layers. The slab's free faces can set its gap. The melt's height is fixed by an assumed volume for each oxide, which the added thickness mostly repeats.", "note": "This is one small glass. Its step scatters from glass to glass by 0.6 to 1.2 V, depending on the layer, so only the mean of many is a prediction. A state's shares are as our DFT code divides it among the atoms, and another division would give other shares.", "caution": "Some of these results are doubtful; see the notes after them.", "zero_of_the_shifts": "The blank only adds HfO₂ to HfO₂, which should shift nothing, yet its vacuum step lies 0.26 ± 0.05 V from that of the stack with no layer, for an unknown cause. So the zero of these shifts is unsure by about that much, and those from the blank were mostly more negative than the measured ones.", "threshold_shift_of_all_cells_V": {"mean": -0.332, "standard_error": 0.077, "cells": 127, "mean_from_the_stack_with_no_layer": -0.067}, "r2SCAN": {"vacuum_step_hafnia_less_silica_eV": 1.236, "slab_gap_eV": 2.635, "highest_filled_state_shares": {"O": 0.95, "Si": 0.0, "Hf": 0.05, "Ge": 0.0, "Ho": 0.0}, "lowest_empty_state_shares": {"O": 0.7, "Si": 0.25, "Hf": 0.01, "Ge": 0.0, "Ho": 0.04}, "threshold_shift_V": -2.697, "largest_force_left_eV_per_angstrom": 0.108, "dopants": {"Ge": {"effective_coordination_number": 3.91, "oxygen_bond_angstrom": 1.753, "share_of_its_oxygens_on_Si": 0.38, "share_of_its_oxygens_on_Hf": 0.62}, "Ho": {"effective_coordination_number": 4.65, "oxygen_bond_angstrom": 2.219, "share_of_its_oxygens_on_Si": 0.45, "share_of_its_oxygens_on_Hf": 0.62}}, "Si_O_Si_bridges": 38, "oxygens_on_one_Si": 20, "O_O_bonds": 0}, "structure_from_the_learned_potentials": {"cell_angstrom": [10.5, 10.5, 29.0], "elements": "O Si O O O O O O O O O O O Si Si Si O O Si Si O O O O Si Si O Si Si O Si O Si O O O O Si O Si Si O O O Si O O O O O Si O O O O O O O Si O Si O Si O O Si Si Si Si O O O Hf O O Hf Hf O O O O O O O O O O O O Hf O O O Hf O Hf O O O O O O Hf O Hf O O Hf Hf Hf O O Hf O O O Hf Hf O O O O Hf O Hf Hf O Hf O Hf O Hf O O Hf Hf O O O Hf O O O Hf O O O Ge Ho Ge O O Ho O O O Ho O Ho O Ho O O Ho O", "tags": "011001110001000011001101111100011001001110000010100101100001111000110011111211222221112122211112112122211122112122221122112121221122211222111212111111111111111111111", "positions_angstrom": [[9.02, 7.674, 5.977], [8.308, 8.218, 11.994], [4.009, 4.878, 14.732], [6.569, 7.898, 8.587], [5.704, 0.952, 7.628], [0.577, 7.198, 10.362], [4.898, 0.32, 11.964], [2.383, 1.543, 9.862], [7.184, 9.766, 6.039], [5.627, 4.313, 5.411], [6.888, 3.154, 7.296], [1.479, 7.148, 14.365], [9.786, 10.264, 5.936], [10.114, 6.482, 6.315], [3.222, 9.884, 6.257], [6.782, 3.162, 5.667], [0.412, 5.566, 12.429], [2.676, 8.637, 19.437], [4.653, 4.762, 6.676], [9.652, 3.538, 5.951], [5.635, 6.244, 10.275], [8.687, 6.637, 11.576], [3.261, 10.345, 7.809], [5.868, 2.494, 9.728], [4.172, 6.118, 11.021], [1.949, 7.771, 9.687], [1.658, 9.439, 9.632], [3.68, 7.583, 18.664], [9.175, 4.836, 8.573], [6.327, 1.685, 5.177], [5.993, 0.391, 6.105], [6.526, 10.093, 9.763], [0.596, 2.224, 13.081], [0.166, 2.249, 5.81], [3.303, 5.57, 6.252], [8.558, 1.877, 9.754], [5.41, 5.811, 7.642], [2.508, 6.942, 6.669], [9.72, 2.956, 13.582], [7.327, 2.367, 10.645], [7.578, 8.996, 9.205], [2.224, 7.022, 8.262], [3.272, 8.268, 6.177], [9.987, 6.098, 7.907], [8.67, 9.215, 6.467], [1.891, 0.118, 5.636], [8.694, 8.942, 10.484], [4.352, 3.371, 7.513], [7.559, 8.648, 16.888], [10.084, 5.055, 5.505], [0.534, 0.724, 6.339], [9.881, 4.784, 10.065], [1.067, 7.062, 5.958], [9.552, 5.892, 14.637], [7.325, 3.659, 11.537], [8.748, 9.251, 8.089], [8.274, 3.358, 5.096], [9.363, 3.619, 7.535], [5.638, 2.512, 8.102], [3.583, 4.679, 10.651], [6.221, 10.19, 11.364], [4.31, 7.464, 14.961], [10.187, 6.044, 11.069], [4.597, 10.316, 5.537], [0.81, 0.624, 7.969], [6.348, 6.304, 8.842], [0.577, 5.833, 14.044], [4.843, 6.133, 14.131], [2.168, 0.381, 8.858], [7.698, 5.417, 8.837], [6.748, 8.778, 12.022], [3.246, 7.412, 10.553], [0.765, 7.81, 18.481], [0.318, 8.886, 20.344], [1.681, 4.482, 17.812], [1.986, 0.791, 23.472], [1.538, 0.043, 19.803], [0.08, 6.938, 16.79], [3.735, 7.19, 23.904], [3.734, 9.997, 23.844], [7.233, 9.999, 23.852], [7.236, 1.94, 23.902], [3.735, 4.747, 23.849], [9.09, 8.615, 13.286], [7.288, 3.43, 20.149], [6.065, 5.735, 18.027], [8.975, 4.794, 21.896], [9.148, 7.649, 18.92], [8.984, 7.515, 22.088], [8.984, 0.793, 23.474], [5.484, 10.042, 21.89], [2.204, 9.459, 15.564], [7.97, 0.4, 18.694], [6.865, 0.119, 16.996], [5.08, 3.188, 18.186], [1.985, 6.042, 23.476], [9.618, 0.077, 15.603], [2.687, 7.36, 17.291], [8.974, 10.043, 21.89], [7.245, 8.757, 20.265], [7.233, 4.75, 23.858], [5.484, 4.794, 21.895], [5.486, 0.792, 23.476], [5.105, 8.239, 18.455], [5.637, 4.574, 19.578], [10.316, 0.959, 19.89], [3.735, 1.938, 23.902], [0.236, 3.378, 22.376], [0.111, 4.806, 16.785], [2.069, 4.693, 19.763], [1.983, 4.789, 21.894], [9.162, 4.724, 18.188], [3.737, 8.628, 22.373], [1.986, 2.263, 22.084], [5.485, 7.515, 22.091], [1.982, 10.038, 21.889], [6.928, 7.412, 18.582], [9.246, 5.604, 19.984], [0.233, 9.997, 23.842], [0.236, 7.19, 23.902], [2.605, 1.25, 18.58], [0.158, 3.786, 20.24], [0.236, 8.627, 22.372], [3.656, 6.143, 19.442], [7.235, 3.383, 22.379], [8.955, 9.633, 19.819], [7.236, 7.191, 23.904], [3.736, 3.379, 22.376], [7.689, 1.993, 16.847], [8.915, 1.909, 15.314], [0.237, 1.938, 23.901], [8.984, 6.044, 23.479], [5.487, 2.265, 22.09], [7.309, 6.084, 20.116], [6.052, 1.511, 13.59], [5.486, 6.043, 23.48], [8.985, 2.267, 22.088], [0.234, 4.748, 23.847], [0.721, 6.295, 19.8], [2.874, 3.291, 14.595], [3.717, 3.667, 20.302], [1.985, 7.512, 22.086], [0.227, 1.108, 11.974], [7.235, 8.632, 22.376], [1.876, 3.147, 12.589], [7.272, 2.863, 14.272], [10.213, 2.752, 16.602], [4.073, 1.886, 17.762], [1.336, 0.681, 16.399], [2.705, 7.836, 15.512], [0.601, 9.785, 18.031], [3.208, 2.176, 16.215], [9.276, 8.349, 15.481], [5.026, 0.459, 17.473], [4.348, 6.339, 12.589], [1.234, 4.607, 14.902], [8.861, 2.468, 18.876], [4.349, 2.504, 13.414], [3.572, 2.683, 11.287], [1.302, 1.698, 14.454], [7.982, 4.714, 13.334], [7.206, 1.04, 11.779], [6.702, 0.3, 14.93], [10.029, 0.415, 10.209], [6.436, 5.952, 14.099]]}, "structure_after_r2SCAN": {"cell_angstrom": [10.5, 10.5, 29.0], "elements": "O Si O O O O O O O O O O O Si Si Si O O Si Si O O O O Si Si O Si Si O Si O Si O O O O Si O Si Si O O O Si O O O O O Si O O O O O O O Si O Si O Si O O Si Si Si Si O O O Hf O O Hf Hf O O O O O O O O O O O O Hf O O O Hf O Hf O O O O O O Hf O Hf O O Hf Hf Hf O O Hf O O O Hf Hf O O O O Hf O Hf Hf O Hf O Hf O Hf O O Hf Hf O O O Hf O O O Hf O O O Ge Ho Ge O O Ho O O O Ho O Ho O Ho O O Ho O", "tags": "011001110001000011001101111100011001001110000010100101100001111000110011111211222221112122211112112122211122112122221122112121221122211222111212111111111111111111111", "positions_angstrom": [[9.02, 7.674, 5.977], [8.218, 8.194, 11.954], [3.838, 4.806, 14.634], [6.569, 7.898, 8.587], [5.704, 0.952, 7.628], [0.533, 7.219, 10.316], [4.77, 0.224, 11.902], [2.384, 1.556, 9.834], [7.184, 9.766, 6.039], [5.627, 4.313, 5.411], [6.888, 3.154, 7.296], [1.304, 7.154, 14.368], [9.786, 10.264, 5.936], [10.114, 6.482, 6.315], [3.222, 9.884, 6.257], [6.782, 3.162, 5.667], [0.376, 5.616, 12.387], [2.356, 8.496, 19.389], [4.653, 4.762, 6.676], [9.652, 3.538, 5.951], [5.597, 6.23, 10.252], [8.628, 6.649, 11.47], [3.261, 10.345, 7.809], [5.836, 2.492, 9.716], [4.135, 6.129, 11.013], [1.927, 7.775, 9.687], [1.653, 9.439, 9.608], [3.35, 7.462, 18.586], [9.175, 4.836, 8.573], [6.327, 1.685, 5.177], [5.993, 0.391, 6.105], [6.476, 10.1, 9.707], [0.414, 2.178, 13.027], [0.166, 2.249, 5.81], [3.303, 5.57, 6.252], [8.48, 1.777, 9.715], [5.41, 5.811, 7.642], [2.508, 6.942, 6.669], [9.52, 2.866, 13.527], [7.285, 2.336, 10.628], [7.558, 9.012, 9.202], [2.224, 7.022, 8.262], [3.272, 8.268, 6.177], [9.987, 6.098, 7.907], [8.67, 9.215, 6.467], [1.891, 0.118, 5.636], [8.66, 8.983, 10.483], [4.352, 3.371, 7.513], [7.26, 8.553, 16.795], [10.084, 5.055, 5.505], [0.534, 0.724, 6.339], [9.896, 4.779, 10.042], [1.067, 7.062, 5.958], [9.358, 5.85, 14.485], [7.382, 3.684, 11.422], [8.748, 9.251, 8.089], [8.274, 3.358, 5.096], [9.363, 3.619, 7.535], [5.638, 2.512, 8.102], [3.502, 4.714, 10.624], [6.122, 10.168, 11.298], [4.163, 7.386, 14.961], [10.142, 6.064, 11.038], [4.597, 10.316, 5.537], [0.81, 0.624, 7.969], [6.348, 6.304, 8.842], [0.423, 5.841, 14.013], [4.721, 6.071, 14.14], [2.168, 0.381, 8.858], [7.698, 5.417, 8.837], [6.659, 8.741, 11.912], [3.224, 7.435, 10.556], [0.42, 7.647, 18.4], [-0.048, 8.741, 20.205], [1.345, 4.364, 17.708], [1.624, 0.618, 23.345], [1.202, -0.122, 19.692], [-0.261, 6.788, 16.697], [3.373, 7.017, 23.777], [3.373, 9.824, 23.718], [6.872, 9.826, 23.725], [6.875, 1.767, 23.776], [3.374, 4.575, 23.723], [8.924, 8.557, 13.29], [6.987, 3.299, 20.029], [5.681, 5.595, 17.902], [8.614, 4.621, 21.769], [8.797, 7.499, 18.785], [8.623, 7.343, 21.962], [8.623, 0.621, 23.348], [5.122, 9.869, 21.764], [2.206, 9.494, 15.475], [7.545, 0.299, 18.678], [6.555, -0.004, 16.953], [4.864, 2.966, 18.128], [1.624, 5.869, 23.35], [9.463, -0.065, 15.508], [2.381, 7.272, 17.196], [8.613, 9.87, 21.764], [6.887, 8.579, 20.136], [6.872, 4.577, 23.731], [5.123, 4.621, 21.768], [5.125, 0.62, 23.349], [4.775, 8.117, 18.36], [5.305, 4.427, 19.476], [9.972, 0.787, 19.712], [3.374, 1.765, 23.775], [-0.125, 3.206, 22.25], [-0.214, 4.66, 16.686], [1.72, 4.557, 19.666], [1.621, 4.617, 21.767], [8.821, 4.549, 18.052], [3.376, 8.455, 22.247], [1.625, 2.09, 21.958], [5.124, 7.342, 21.964], [1.621, 9.866, 21.762], [6.583, 7.252, 18.46], [8.882, 5.419, 19.868], [-0.128, 9.825, 23.715], [-0.125, 7.017, 23.775], [2.3, 1.083, 18.482], [-0.212, 3.614, 20.099], [-0.126, 8.454, 22.246], [3.286, 6.014, 19.338], [6.874, 3.21, 22.252], [8.578, 9.482, 19.71], [6.875, 7.019, 23.778], [3.375, 3.206, 22.249], [7.466, 1.829, 16.765], [8.649, 1.724, 15.216], [-0.124, 1.766, 23.774], [8.622, 5.871, 23.353], [5.126, 2.093, 21.964], [6.946, 5.923, 19.984], [5.792, 1.376, 13.561], [5.125, 5.87, 23.354], [8.624, 2.094, 21.962], [-0.127, 4.575, 23.721], [0.346, 6.136, 19.721], [2.647, 3.253, 14.588], [3.362, 3.511, 20.154], [1.624, 7.34, 21.96], [0.086, 1.073, 11.89], [6.873, 8.46, 22.25], [1.649, 3.154, 12.518], [7.028, 2.752, 14.143], [9.963, 2.609, 16.432], [3.768, 1.744, 17.708], [1.093, 0.568, 16.311], [2.557, 7.838, 15.475], [0.365, 9.602, 17.864], [2.896, 2.161, 16.201], [8.995, 8.249, 15.475], [4.684, 0.334, 17.252], [4.327, 6.336, 12.571], [1.032, 4.577, 14.843], [8.546, 2.32, 18.808], [4.101, 2.402, 13.39], [3.368, 2.755, 11.325], [1.151, 1.614, 14.353], [7.826, 4.603, 13.327], [7.05, 1.046, 11.757], [6.581, 0.196, 14.852], [9.986, 0.368, 10.125], [6.314, 5.856, 14.147]]}, "notes_on_the_results": {"known_limit": "Where our DFT code holds a lanthanide's 4f shell in the core, it uses pslibrary's PAW files with an added f projector. That projector was set by agreement with VASP, so a repeat in VASP isn't wholly independent. "}, "run_times": ["melt and quench of 2 cells with the learned potential PET-MAD, 64 runs (165 atoms): 2,125 to 6,753 s each on 4 vCPUs (AMD EPYC, Intel Xeon).", "r²SCAN relaxation in our DFT code, 128 runs (165 atoms): 125 to 867 s each on 16 vCPUs (AMD EPYC, Intel Xeon).", "HSE06 single point in our DFT code, 4 runs (165 atoms): 452 to 1,089 s each on 16 vCPUs (AMD EPYC, Intel Xeon)."]}